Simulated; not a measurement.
{"step": "Ni(tmeda)* → Ni(CH3N(CH2)CH2CH2N(CH3)CH3)* + H*", "abbreviations": {"tmeda": "tetramethylethylenediamine, C6H16N2"}, "face": "NiAl(110)", "about": "Part of a network of reactions for the thermal atomic layer deposition of NiAl on itself. The slab was cut from the crystal at rev-vdW-DF2's lattice (a = 2.881 Å), and is 6.2 Å thick, with its lowest 50% of atoms held and Al and Ni outermost. In rev-vdW-DF2 it had the lowest surface energy of 8 endings of 5 low-index faces that aren't polar, each in its smallest cell, at chemical potentials midway between those of the film's equilibria with its two neighbouring solids. In rev-vdW-DF2's tests of this slab with Cl, CO and an adatom, a finer k-mesh than the energies' moved an energy of adsorption by up to 0.02 eV (1.2%), a wider cell (where the site was the same) by 0.01 eV (1.1%), and more held layers by 0.04 eV (2.9%), where the percentages are of those energies' mean size.", "method": "Plane-wave PAW DFT in our DFT code. rev-vdW-DF2 made the structures and vibrations, from starts that learned potentials proposed, and r²SCAN+rVV10, optB88-vdW and RPBE are single points on those structures. optB88-vdW is close kin to rev-vdW-DF2, so their agreement shows little, and RPBE has no dispersion, so it binds large fragments too weakly. A star marks what is adsorbed. Each fragment is alone in its cell on a clean face, where a film that grows is crowded and rough. Energies are electronic, with no zero-point energy unless they say so. The slab is Al32Ni32, with its lowest 32 atoms held, in a cell of 0.94 nm² by 25 Å, with a dipole correction. Its k-mesh is 2×2 shifted for structures and 3×3 for energies, which are extrapolated from a Gaussian smearing of 0.2 eV. Each energy had a search for lower electronic states. rev-vdW-DF2's also tested for a magnet, and the other methods have spin only where it found one. Wavenumbers are with the slab held still, so by the reduced mass the stretch of a bond to one of its atoms is too low, by up to about half where that atom is much the lighter. Reactants and products are each at their lowest found, and apart, from runs that aren't among those timed here. Atoms count as bonded within 1.22 times the sum of their covalent radii plus 0.1 Å, and hollows of different stacking aren't told apart.", "search": "The learned potential PET-MAD began 18 scans and 40 guesses with the bonds half made, and refined the lowest, which it also tried at 24 other places. Another learned potential climbed from 32 copies of the lowest tops. DFT tried 3 of the lowest paths, and a lower one may exist. Moves between sites and conformers are taken to be faster than the step. One calculator jumped between all these structures, which is the likely cause of any warning on its trajectory's energy.", "known_errors": ["Against 15 barriers of small molecules on Ru, Rh, Ir and NiAl, derived from measurements (three are those of functionals that match molecular beams, one of them RPBE), the mean absolute error was 0.41 eV (46% of the mean size) in rev-vdW-DF2, 0.50 (55%) in r²SCAN+rVV10, 0.35 (39%) in optB88-vdW and 0.16 (18%) in RPBE. On average rev-vdW-DF2 put the 7 from the gas 0.56 eV (77%) too low, the 5 splittings on the surface 0.29 eV (31%) too low and the 3 recombinations 0.28 eV (22%) too high. In rev-vdW-DF2, 29 differences between them of over 0.2 eV (0.87 on average) were 58% off, and 86% had the right sign. So rev-vdW-DF2 missed our pass mark (0.2 eV and 25%, with differences under 50% off and 85% right in sign). RPBE met it. Trends between faces are barely tested. No measured case had a halogen, a precursor or a large ligand, or was on Mo or a silicide.", "In all 26 whole reactions that were checked against tabulated enthalpies (of metal halides, carbonyls and RuO₄), all four methods put the way from the gaseous precursor to the film too far uphill, by a mean 1.6 to 1.9 eV a molecule (47% to 57% of the mean size). Their spread doesn't show this error, and how it's shared among the steps is unknown.", "A random 162 steps were searched again on PET-MAD alone, about three times as hard and from another seed. In rev-vdW-DF2 its top was over 0.1 eV lower (about 14% of a typical barrier) in 24, and that much higher in 11. Only 10 of the lower ones were converged saddles that lead to the products, and those were at most 0.5 eV lower.", "As a test of the program alone, VASP made r²SCAN+rVV10 single points on the same structures for 1099 steps of smaller fragments without spin. Its barriers differed from our DFT code's by a mean 0.004 eV (0.6% of their mean size), and by at most 0.03."], "outcome": "The top is a saddle that was converged on DFT's forces, with a negative curvature along its mode. DFT relaxations from its two sides gave the structures before and after it. Those could stop at 0.05 eV/Å, so either may be a shelf and no true minimum.", "top_above_the_reactants_eV": {"rev-vdW-DF2": 0.95, "r²SCAN+rVV10": 0.96, "optB88-vdW": 1.05, "RPBE": 1.02, "range": "0.10 eV, 10% of their mean size (0.10 eV without RPBE)"}, "reaction_energy_eV": {"rev-vdW-DF2": 0.43, "r²SCAN+rVV10": 0.37, "optB88-vdW": 0.46, "RPBE": 0.69, "range": "0.32 eV, 66% of their mean size (0.09 eV without RPBE)", "signs": "agree"}, "rates": {"about": "By transition-state theory, at kT/h over the highest in free energy of the top and the two sides, with no tunnelling, diffusion or count of equivalent paths. Where two fragments meet, a constant is per site, and is to be multiplied by both coverages. The adsorbate's atoms vibrate harmonically on a rigid slab, with imaginary modes and those under 50 cm⁻¹ raised to that, which understates the entropy of what is loosely bound.", "°C": [200, 300, 400], "forward": {"rev-vdW-DF2_zero_point_change_to_the_top_eV": -0.18, "rev-vdW-DF2_prefactor_over_the_top_at_300_°C_per_s": "7.9e+12", "log10_rate_constant_per_s": {"rev-vdW-DF2": [4.7, 6.2, 7.2], "r²SCAN+rVV10": [4.6, 6.1, 7.1], "optB88-vdW": [3.6, 5.3, 6.5], "RPBE": [3.9, 5.5, 6.7], "range": [1.1, 0.9, 0.7], "range_without_RPBE": [1.1, 0.9, 0.7]}}, "backward": {"rev-vdW-DF2_zero_point_change_to_the_top_eV": -0.02, "rev-vdW-DF2_prefactor_over_the_top_at_300_°C_per_s": "5.3e+13", "log10_rate_constant_per_s": {"rev-vdW-DF2": [8.4, 9.4, 10.1], "r²SCAN+rVV10": [7.6, 8.7, 9.5], "optB88-vdW": [7.6, 8.8, 9.5], "RPBE": [10.3, 10.9, 11.4], "range": [2.7, 2.2, 1.9], "range_without_RPBE": [0.8, 0.7, 0.6]}}}, "in_rev-vdW-DF2": {"apart": {"Ni(tmeda)*": "Ni to 2 Al and 2 Ni", "Ni(CH3N(CH2)CH2CH2N(CH3)CH3)*": "Ni to 2 Al and 2 Ni; C to 1 Al", "H*": "H to 1 Al and 2 Ni"}, "along_the_path": {"before": {"eV_against_the_top_on_the_structures_mesh": -0.9, "parting_C7–H9_Å": 1.1, "bonded": "Ni to 2 Al and 2 Ni"}, "top": {"eV_against_the_top_on_the_structures_mesh": 0.0, "parting_C7–H9_Å": 1.53, "bonded": "Ni to 2 Al and 2 Ni; H to 1 Ni"}, "after": {"eV_against_the_top_on_the_structures_mesh": -0.17, "parting_C7–H9_Å": 2.27, "bonded": "Ni to 2 Al and 2 Ni; H to 1 Ni"}}, "at_the_top": {"bonds_to_the_slab_Å": {"Ni1–Ni(s)": [2.47, 2.52], "Ni1–Al(s)": [2.6, 2.65], "H9–Ni(s)": [1.77]}, "own_bonds_Å": {"Ni1–N6": 2.24, "C2–N6": 1.46, "Ni1–C7": 2.05, "N6–C7": 1.44, "Ni1–H9": 1.56, "N6–C11": 1.46, "C11–C14": 1.52, "Ni1–N17": 2.21, "C14–N17": 1.48, "N17–C18": 1.48, "N17–C22": 1.48}, "bader_charge_e": -0.09, "bader_charges_e": {"Ni1": -0.02, "C2": 0.31, "N6": -1.0, "C7": 0.2, "C11": 0.34, "C14": 0.32, "N17": -0.94, "C18": 0.29, "C22": 0.29}, "work_function_eV": {"clean": 4.89, "with_it": 2.95}, "d_band_centre_of_the_bonded_atoms_when_clean_eV": -1.53, "largest_move_of_a_slab_atom_Å": 0.14, "wavenumbers_cm-1": "641i 44 47 58 74 94 110 119 144 184 188 207 238 268 288 299 320 358 387 426 434 446 473 536 603 776 782 820 922 938 996 1006 1038 1046 1064 1081 1105 1127 1135 1153 1206 1219 1244 1263 1279 1342 1369 1385 1401 1411 1416 1420 1423 1428 1432 1437 1440 1457 1465 1572 2841 2849 2859 2863 2876 2953 2959 2967 2972 2987 2990 3007 3018 3022 3030", "structure_Å": "Ni1 0.00 0.00 1.80; C2 -2.81 0.91 3.44; H3 -3.30 0.64 2.49; H4 -3.41 0.50 4.29; H5 -2.78 2.00 3.51; N6 -1.45 0.38 3.46; C7 -1.28 -0.99 3.05; H8 -2.24 -1.45 2.76; H9 -0.80 -1.33 1.64; H10 -0.76 -1.64 3.77; C11 -0.73 0.77 4.68; H12 -0.78 1.86 4.75; H13 -1.23 0.35 5.58; C14 0.71 0.28 4.66; H15 0.75 -0.81 4.79; H16 1.25 0.73 5.52; N17 1.40 0.60 3.40; C18 2.69 -0.10 3.39; H19 3.25 0.13 2.48; H20 2.53 -1.19 3.41; H21 3.30 0.20 4.27; C22 1.65 2.06 3.33; H23 2.20 2.30 2.41; H24 0.70 2.61 3.28; H25 2.23 2.39 4.21; Al(s) -1.59 1.19 0.05; Al(s) 1.61 -1.10 0.08; Ni(s) 0.90 1.30 -0.16; Ni(s) -0.90 -1.25 -0.13"}}, "run_times": ["a search for a fragment's poses with the learned potential PET-MAD (89 atoms): 1,245 s on 16 vCPUs (Intel Xeon).", "a search for a step's saddles with the learned potential PET-MAD (89 atoms): 864 s on 16 vCPUs (Intel Xeon).", "rev-vdW-DF2 search for a saddle and its ends in our DFT code, with the learned potential PET-MAD choosing the steps (89 atoms): 1,189 s on 16 vCPUs (AMD EPYC).", "rev-vdW-DF2 relaxation of a slab in our DFT code (64 atoms): 23 s on 16 vCPUs (AMD EPYC).", "rev-vdW-DF2 single point on a slab in our DFT code, with a search for lower electronic states, 3 runs (64 to 89 atoms): 12 to 200 s each on 16 vCPUs (AMD EPYC).", "r²SCAN+rVV10 single point on a slab in our DFT code, with a search for lower electronic states, 2 runs (64 to 89 atoms): 68 to 198 s each on 16 vCPUs (AMD EPYC, Intel Xeon).", "optB88-vdW single point on a slab in our DFT code, with a search for lower electronic states, 2 runs (64 to 89 atoms): 25 to 38 s each on 16 vCPUs (AMD EPYC).", "RPBE single point on a slab in our DFT code, with a search for lower electronic states, 2 runs (64 to 89 atoms): 17 to 85 s each on 16 vCPUs (AMD EPYC, Intel Xeon).", "searches for saddles and their ends with a learned potential, and not DFT (89 atoms): 22 s on one shared H100.", "rev-vdW-DF2 force constants of an adsorbate by finite differences in our DFT code, 5 runs (89 atoms): 291 to 757 s each on 16 vCPUs (AMD EPYC, Intel Xeon)."]}